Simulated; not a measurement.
{"material": "IrGe on AlN(0001)", "family": "contacts to nitride semiconductors", "design": {"semiconductor": "AlN", "face": "(0001)", "contact": "IrGe"}, "name": "IrGe on AlN(0001)", "semiconductor": "AlN", "semiconductor_face": "(0001)", "contact": "IrGe", "contact_structure": "MnP type", "contact_space_group": "Pnma", "spin": "none, so any magnetic order is left out", "terminating_element": null, "segregated_element": null, "method": "Periodic cells of alternating semiconductor and contact, each with two interfaces and its own orientation of the contact, which takes the strain. The learned potential PET-MAD chose each cell's endings and arrangement. Our DFT code then relaxed all but the semiconductor's middle in r²SCAN (PAW, 480 eV). A barrier joins r²SCAN's Fermi level to the bulk's HSE06 band edges through the electrostatic potential in that middle, with spin–orbit coupling in the valence edge. It is the named face's, and the interface energy is the mean of that face's and the opposite one's. The interface energy is against the bulk semiconductor and the strained contact, whose strain energy is the learned potential's, at the chemical potentials given, which are in the middle of any range that is left free, and against the pure element for any added atoms. That with no reservoir has each cell at the potentials that favour it least, of those that the two crystals allow. A relaxation has settled once its forces are under 0.12 eV/Å and the next step promises under 0.03 eV, or once they are under 0.35 eV/Å and two steps have gained under 0.03 eV.", "check_against_measurements": {"summary": "This method failed its comparison with measurements on such contacts. Against published electron barriers of 13 contacts on GaN and AlN, it was 1.16 eV off (root mean square), though studies of n-type and p-type layers differ by more than that among themselves. Within one study, the difference between two contacts was 1.00 eV off, which is worse than the 0.42 eV of predicting none. AlGaN₂, BN, most compounds and interface energies are unchecked. That comparison came before the search was made to favour stoichiometric faces, and a rerun of most of its cases was still worse than predicting none. The calculated gaps of GaN and AlN are 3.15 and 5.61 eV, against a measured 3.43 (Liu et al., MRS Proceedings) and 6.02 (Physical Review B 82, 075208, 2010). So these values are this method's, and aren't known to be a real contact's.", "properties": {}}, "notes": ["on this polar face the barrier is rough, as the potential's slope in the semiconductor's middle is followed in a straight line to the face", "every interface is clean and at 0 K; the search lets the outer 3 to 4 Å of each crystal mix, which for a reactive metal can take up most or all of the contact, as that may be only 11 Å thick", "the search is short and can miss the lowest arrangement, and the barriers have no image lowering or band bending", "the k-mesh is shifted to leave out the zone's centre, so states at a band's very edge aren't sampled; a negative barrier means that the Fermi level lies in the band, and its size is rough", "VASP supplied the band edges' small steps from the k-mesh to the true extrema, and the spin–orbit shift", "in choosing the cells, any more or less N than a stoichiometric face has was priced at whichever end of the semiconductor's range of chemical potentials favours it least", "the search could add or remove outer atoms, so the element that meets the contact needn't be the one that usually ends this face"], "electron_barrier_eV": 2.92, "hole_barrier_eV": 2.69, "hse06_band_gap_eV": 5.61, "interface_energy_J_per_m2": 2.13, "interface_energy_with_no_reservoir_J_per_m2": 2.38, "values_are": "means over the cells", "cells_without_a_result": 0, "barrier_standard_error_eV": 0.19, "barrier_standard_error_is": "from the 0.27 eV by which such a contact's cells usually scatter", "chemical_potentials_against_the_elements_eV": {"Al": -1.63, "N": -1.63, "Ir": -0.33, "Ge": -0.33}, "cells": [{"contact_face": "(010)", "contact_strains_percent": [-1.1, -3.4], "area_angstrom2": 33.4, "formula": "Al36Ge17Ir15N36", "electron_barrier_eV": 2.92, "hole_barrier_eV": 2.69, "interface_energy_J_per_m2": 1.96, "rough_electron_barrier_at_the_opposite_face_eV": 2.3, "k_mesh": [6, 4, 1], "largest_force_eV_per_angstrom": 0.03, "relaxation_settled": true, "thickest_mixed_layer_angstrom": 0.0, "contact_atoms": 32, "contact_atoms_over_3.6_angstrom_from_the_semiconductors": 24, "structure_from_the_learned_potential": {"lattice_angstrom": [[0.0, 5.38, 0.0], [-6.212, 0.0, 0.0], [-0.211, 2.442, 37.869]], "species": ["Ge", "Ge", "Ir", "Ir", "Ir", "Ge", "Ge", "Ge", "N", "N", "N", "N", "Al", "Al", "Al", "Al", "N", "N", "N", "N", "Al", "Al", "Al", "Al", "N", "N", "N", "N", "Al", "Al", "Al", "Al", "N", "N", "N", "N", "Al", "Al", "Al", "Al", "N", "N", "N", "N", "Al", "Al", "Al", "Al", "N", "N", "N", "N", "Al", "Al", "Al", "Al", "N", "N", "N", "N", "Al", "Al", "Al", "Al", "N", "N", "N", "N", "Al", "Al", "Al", "Al", "N", "N", "N", "N", "Al", "Al", "Al", "Al", "Ir", "Ir", "Ge", "Ge", "Ge", "Ge", "Ir", "Ir", "Ir", "Ir", "Ge", "Ge", "Ge", "Ir", "Ge", "Ir", "Ir", "Ir", "Ge", "Ge", "Ge", "Ir", "Ge", "Ir"], "cartesian_positions_angstrom": [[0.004, 4.057, -14.332], [-4.198, 1.638, -14.206], [-2.389, 3.253, -14.113], [-1.74, 0.539, -13.711], [-5.0, 3.082, -12.386], [-3.303, 4.92, -12.223], [-1.14, 2.473, -12.211], [-5.933, 0.218, -12.152], [-3.115, 5.335, -10.315], [-1.551, 2.664, -10.318], [-6.206, 0.039, -10.228], [-4.67, 2.71, -10.198], [-3.134, 1.785, -9.736], [-1.549, 4.476, -9.688], [-4.663, 4.464, -9.618], [-6.189, 1.822, -9.607], [-3.099, 1.783, -7.823], [-1.552, 4.476, -7.809], [-4.658, 4.493, -7.752], [-0.008, 1.795, -7.746], [-3.1, 0.005, -7.17], [-1.564, 2.687, -7.167], [-4.649, 2.686, -7.17], [-0.005, 5.378, -7.155], [-3.101, 5.381, -5.283], [-4.654, 2.686, -5.281], [-0.005, -0.003, -5.274], [-1.558, 2.692, -5.282], [-4.658, 4.482, -4.676], [-0.001, 1.794, -4.676], [-1.555, 4.482, -4.668], [-3.106, 1.792, -4.669], [-4.659, 4.483, -2.781], [0.0, 1.793, -2.781], [-1.553, 4.483, -2.781], [-3.106, 1.793, -2.781], [-3.106, 5.38, -2.193], [-4.659, 2.69, -2.193], [0.0, 0.0, -2.193], [-1.553, 2.69, -2.193], [-3.106, 5.38, -0.294], [-4.659, 2.69, -0.294], [0.0, 0.0, -0.294], [-1.553, 2.69, -0.294], [-4.659, 4.483, 0.294], [0.0, 1.793, 0.294], [-1.553, 4.483, 0.294], [-3.106, 1.793, 0.294], [-4.659, 4.483, 2.193], [0.0, 1.793, 2.193], [-1.553, 4.483, 2.193], [-3.106, 1.793, 2.193], [-3.106, 5.38, 2.781], [-4.659, 2.69, 2.781], [0.0, 0.0, 2.781], [-1.553, 2.69, 2.781], [-3.109, 5.379, 4.687], [-4.66, 2.691, 4.689], [0.001, 0.001, 4.689], [-1.551, 2.69, 4.687], [-4.66, 4.483, 5.27], [0.001, 1.793, 5.27], [-1.554, 4.484, 5.26], [-3.105, 1.794, 5.26], [-1.559, 4.489, 7.166], [-3.099, 1.799, 7.166], [-6.21, 1.79, 7.189], [-4.661, 4.48, 7.189], [-1.554, 2.703, 7.739], [-3.104, 0.014, 7.74], [-0.012, 5.369, 7.749], [-4.648, 2.68, 7.748], [-1.531, 2.722, 9.656], [-3.131, 0.031, 9.654], [-4.64, 2.666, 9.677], [-0.021, 5.356, 9.679], [-4.663, 4.474, 10.187], [-6.21, 1.785, 10.192], [-3.064, 1.819, 10.337], [-1.599, 4.51, 10.341], [-2.196, 2.854, 12.562], [-2.459, 0.166, 12.567], [-4.41, 3.982, 12.721], [-0.249, 1.301, 12.73], [-1.318, 4.536, 14.449], [-3.323, 1.862, 14.462], [-5.154, 0.221, 14.515], [-5.695, 2.91, 14.537], [-2.581, 0.251, 16.312], [-2.061, 2.941, 16.355], [-0.266, 1.24, 16.353], [-4.376, 3.949, 16.362], [-1.301, 4.607, 18.193], [-5.16, 0.22, 18.174], [-3.356, 1.888, 18.195], [-5.71, 2.915, 18.179], [-2.595, 0.246, 20.041], [-2.06, 2.942, 20.072], [-0.29, 1.264, 19.989], [-4.405, 3.892, 20.015], [-1.325, 4.556, 21.918], [-5.081, 0.261, 21.667], [-3.296, 1.966, 21.968], [-5.701, 2.941, 21.985]]}, "structure_relaxed_in_r2scan": {"lattice_angstrom": [[0.0, 5.38, 0.0], [-6.212, 0.0, 0.0], [-0.204, 2.425, 37.752]], "species": ["Ge", "Ge", "Ir", "Ir", "Ir", "Ge", "Ge", "Ge", "N", "N", "N", "N", "Al", "Al", "Al", "Al", "N", "N", "N", "N", "Al", "Al", "Al", "Al", "N", "N", "N", "N", "Al", "Al", "Al", "Al", "N", "N", "N", "N", "Al", "Al", "Al", "Al", "N", "N", "N", "N", "Al", "Al", "Al", "Al", "N", "N", "N", "N", "Al", "Al", "Al", "Al", "N", "N", "N", "N", "Al", "Al", "Al", "Al", "N", "N", "N", "N", "Al", "Al", "Al", "Al", "N", "N", "N", "N", "Al", "Al", "Al", "Al", "Ir", "Ir", "Ge", "Ge", "Ge", "Ge", "Ir", "Ir", "Ir", "Ir", "Ge", "Ge", "Ge", "Ir", "Ge", "Ir", "Ir", "Ir", "Ge", "Ge", "Ge", "Ir", "Ge", "Ir"], "cartesian_positions_angstrom": [[-0.04, 4.123, -14.233], [-4.165, 1.621, -14.188], [-2.415, 3.284, -14.039], [-1.805, 0.571, -13.685], [-4.986, 3.008, -12.314], [-3.334, 4.886, -12.211], [-1.153, 2.484, -12.19], [-5.889, 0.352, -12.172], [-3.113, 5.342, -10.287], [-1.552, 2.672, -10.278], [-6.198, 0.05, -10.222], [-4.67, 2.713, -10.134], [-3.128, 1.788, -9.728], [-1.542, 4.487, -9.699], [-4.662, 4.479, -9.625], [-6.197, 1.822, -9.605], [-3.097, 1.783, -7.795], [-1.549, 4.477, -7.794], [-4.658, 4.496, -7.736], [-0.01, 1.796, -7.726], [-3.097, 0.006, -7.173], [-1.564, 2.69, -7.169], [-4.648, 2.688, -7.182], [-0.005, 5.379, -7.159], [-3.101, 5.382, -5.274], [-4.654, 2.689, -5.277], [-0.004, -0.002, -5.266], [-1.558, 2.695, -5.272], [-4.657, 4.482, -4.683], [0.0, 1.796, -4.684], [-1.554, 4.484, -4.673], [-3.106, 1.794, -4.677], [-4.659, 4.483, -2.781], [0.0, 1.793, -2.781], [-1.553, 4.483, -2.781], [-3.106, 1.793, -2.781], [-3.106, 5.38, -2.193], [-4.659, 2.69, -2.193], [0.0, 0.0, -2.193], [-1.553, 2.69, -2.193], [-3.106, 5.38, -0.294], [-4.659, 2.69, -0.294], [0.0, 0.0, -0.294], [-1.553, 2.69, -0.294], [-4.659, 4.483, 0.294], [0.0, 1.793, 0.294], [-1.553, 4.483, 0.294], [-3.106, 1.793, 0.294], [-4.659, 4.483, 2.193], [0.0, 1.793, 2.193], [-1.553, 4.483, 2.193], [-3.106, 1.793, 2.193], [-3.106, 5.38, 2.781], [-4.659, 2.69, 2.781], [0.0, 0.0, 2.781], [-1.553, 2.69, 2.781], [-3.11, 5.375, 4.678], [-4.66, 2.686, 4.68], [-0.001, -0.003, 4.68], [-1.55, 2.685, 4.678], [-4.662, 4.476, 5.277], [0.001, 1.787, 5.278], [-1.555, 4.479, 5.268], [-3.105, 1.79, 5.268], [-1.563, 4.478, 7.16], [-3.098, 1.789, 7.16], [-6.208, 1.78, 7.184], [-4.666, 4.468, 7.182], [-1.553, 2.693, 7.763], [-3.109, 0.003, 7.758], [-0.017, 5.358, 7.769], [-4.644, 2.669, 7.77], [-1.521, 2.706, 9.657], [-3.144, 0.014, 9.647], [-4.629, 2.654, 9.681], [-0.032, 5.345, 9.678], [-4.673, 4.46, 10.212], [-6.2, 1.771, 10.214], [-3.048, 1.801, 10.361], [-1.615, 4.501, 10.36], [-2.214, 2.943, 12.595], [-2.438, 0.256, 12.577], [-4.432, 4.076, 12.747], [-0.221, 1.374, 12.745], [-1.334, 4.591, 14.478], [-3.327, 1.901, 14.481], [-5.177, 0.28, 14.55], [-5.7, 2.971, 14.542], [-2.607, 0.296, 16.301], [-2.068, 2.985, 16.345], [-0.288, 1.306, 16.381], [-4.379, 3.978, 16.383], [-1.286, 4.646, 18.166], [-5.147, 0.268, 18.143], [-3.352, 1.932, 18.205], [-5.716, 2.959, 18.193], [-2.583, 0.274, 19.991], [-2.032, 2.971, 20.047], [-0.266, 1.276, 19.981], [-4.373, 3.967, 19.986], [-1.295, 4.618, 21.855], [-5.07, 0.276, 21.715], [-3.297, 1.985, 21.897], [-5.712, 2.953, 21.89]]}}, {"contact_face": "(100)", "contact_strains_percent": [0.3, -1.1], "area_angstrom2": 66.8, "formula": "Al72Ge36Ir28N72", "electron_barrier_eV": 2.93, "hole_barrier_eV": 2.68, "interface_energy_J_per_m2": 2.31, "rough_electron_barrier_at_the_opposite_face_eV": 2.05, "k_mesh": [4, 4, 1], "largest_force_eV_per_angstrom": 0.099, "relaxation_settled": true, "thickest_mixed_layer_angstrom": 0.0, "contact_atoms": 64, "contact_atoms_over_3.6_angstrom_from_the_semiconductors": 46, "structure_from_the_learned_potential": {"lattice_angstrom": [[6.212, 0.0, 0.0], [0.0, 10.759, 0.0], [-0.911, -2.178, 38.45]], "species": ["Ge", "Ge", "Ge", "Ir", "Ir", "Ir", "Ir", "Ir", "Ge", "Ge", "Ge", "Ge", "Ge", "Ge", "Ge", "N", "N", "N", "N", "N", "N", "N", "N", "Al", "Al", "Al", "Al", "Al", "Al", "Al", "Al", "N", "N", "N", "N", "N", "N", "N", "N", "Al", "Al", "Al", "Al", "Al", "Al", "Al", "Al", "N", "N", "N", "N", "N", "N", "N", "N", "Al", "Al", "Al", "Al", "Al", "Al", "Al", "Al", "N", "N", "N", "N", "N", "N", "N", "N", "Al", "Al", "Al", "Al", "Al", "Al", "Al", "Al", "N", "N", "N", "N", "N", "N", "N", "N", "Al", "Al", "Al", "Al", "Al", "Al", "Al", "Al", "N", "N", "N", "N", "N", "N", "N", "N", "Al", "Al", "Al", "Al", "Al", "Al", "Al", "Al", "N", "N", "N", "N", "N", "N", "N", "N", "Al", "Al", "Al", "Al", "Al", "Al", "Al", "Al", "N", "N", "N", "N", "N", "N", "N", "N", "Al", "Al", "Al", "Al", "Al", "Al", "Al", "Al", "N", "N", "N", "N", "N", "N", "N", "N", "Al", "Al", "Al", "Al", "Al", "Al", "Al", "Al", "Ir", "Ir", "Ir", "Ge", "Ge", "Ge", "Ge", "Ir", "Ir", "Ge", "Ge", "Ge", "Ge", "Ge", "Ge", "Ge", "Ir", "Ir", "Ir", "Ir", "Ir", "Ir", "Ge", "Ge", "Ge", "Ge", "Ge", "Ge", "Ir", "Ir", "Ir", "Ir", "Ir", "Ir", "Ge", "Ge", "Ge", "Ge", "Ge", "Ge", "Ir", "Ir", "Ir", "Ir", "Ir", "Ir", "Ge", "Ge", "Ge"], "cartesian_positions_angstrom": [[2.04, 10.742, -14.839], [1.976, 7.019, -14.824], [1.981, 3.74, -14.848], [3.161, 1.915, -13.696], [3.18, 8.839, -13.72], [5.94, 6.96, -13.704], [5.949, 3.82, -13.697], [3.206, 5.389, -12.386], [1.134, 2.21, -12.35], [1.141, 8.559, -12.356], [3.734, -0.0, -12.273], [0.752, 5.398, -12.191], [4.331, 7.553, -12.077], [4.321, 3.207, -12.084], [-0.015, 10.76, -12.05], [1.504, 2.639, -10.348], [1.504, 8.114, -10.35], [3.161, 10.752, -10.336], [0.103, 5.384, -10.298], [4.62, 2.747, -10.254], [4.615, 8.014, -10.248], [3.127, 5.377, -10.22], [-0.0, -0.001, -10.115], [1.603, 4.426, -9.676], [3.072, 1.783, -9.701], [0.016, 7.169, -9.677], [3.02, 7.158, -9.662], [4.708, 4.553, -9.658], [1.589, 9.873, -9.669], [6.18, 1.812, -9.638], [4.658, 9.829, -9.632], [3.098, 1.788, -7.812], [0.0, 7.174, -7.796], [1.567, 4.46, -7.79], [3.079, 7.175, -7.784], [4.681, 4.5, -7.781], [1.572, 9.864, -7.785], [6.196, 1.806, -7.768], [4.651, 9.844, -7.766], [0.002, -0.002, -7.18], [3.109, 5.377, -7.171], [0.022, 5.378, -7.167], [4.647, 2.701, -7.17], [1.55, 2.682, -7.161], [4.647, 8.053, -7.165], [1.544, 8.077, -7.157], [3.11, 0.001, -7.158], [0.0, -0.002, -5.288], [3.108, 0.002, -5.277], [1.553, 2.685, -5.279], [6.219, 5.38, -5.282], [4.652, 2.691, -5.284], [3.107, 5.378, -5.284], [1.549, 8.071, -5.276], [4.657, 8.062, -5.281], [4.66, 9.86, -4.675], [1.552, 9.865, -4.671], [6.208, 1.791, -4.676], [4.661, 4.484, -4.675], [3.105, 1.793, -4.668], [1.556, 4.48, -4.672], [6.211, 7.171, -4.669], [3.102, 7.171, -4.672], [4.659, 9.863, -2.781], [1.553, 9.863, -2.781], [6.212, 1.793, -2.781], [4.659, 4.483, -2.781], [3.106, 1.793, -2.781], [1.553, 4.483, -2.781], [6.212, 7.173, -2.781], [3.106, 7.173, -2.781], [0.0, 0.0, -2.193], [3.106, 0.0, -2.193], [1.553, 2.69, -2.193], [6.212, 5.38, -2.193], [4.659, 2.69, -2.193], [3.106, 5.38, -2.193], [1.553, 8.069, -2.193], [4.659, 8.069, -2.193], [0.0, 0.0, -0.294], [3.106, 0.0, -0.294], [1.553, 2.69, -0.294], [6.212, 5.38, -0.294], [4.659, 2.69, -0.294], [3.106, 5.38, -0.294], [1.553, 8.069, -0.294], [4.659, 8.069, -0.294], [4.659, 9.863, 0.294], [1.553, 9.863, 0.294], [6.212, 1.793, 0.294], [4.659, 4.483, 0.294], [3.106, 1.793, 0.294], [1.553, 4.483, 0.294], [6.212, 7.173, 0.294], [3.106, 7.173, 0.294], [4.659, 9.863, 2.193], [1.553, 9.863, 2.193], [6.212, 1.793, 2.193], [4.659, 4.483, 2.193], [3.106, 1.793, 2.193], [1.553, 4.483, 2.193], [6.212, 7.173, 2.193], [3.106, 7.173, 2.193], [0.0, 0.0, 2.781], [3.106, 0.0, 2.781], [1.553, 2.69, 2.781], [6.212, 5.38, 2.781], [4.659, 2.69, 2.781], [3.106, 5.38, 2.781], [1.553, 8.069, 2.781], [4.659, 8.069, 2.781], [-0.001, -0.001, 4.696], [3.104, -0.005, 4.693], [1.558, 2.689, 4.685], [6.214, 5.38, 4.695], [4.661, 2.692, 4.682], [3.104, 5.384, 4.676], [1.553, 8.072, 4.688], [4.652, 8.07, 4.694], [4.657, 9.861, 5.268], [1.551, 9.858, 5.271], [6.214, 1.798, 5.255], [4.648, 4.488, 5.257], [3.112, 1.791, 5.256], [1.564, 4.483, 5.262], [6.21, 7.18, 5.261], [3.098, 7.167, 5.273], [0.008, 1.805, 7.168], [4.64, 4.494, 7.161], [6.206, 7.189, 7.169], [3.127, 1.783, 7.161], [1.576, 4.477, 7.173], [4.656, 9.866, 7.199], [1.545, 9.86, 7.205], [3.089, 7.164, 7.19], [0.002, 5.376, 7.672], [6.208, 0.025, 7.722], [1.58, 2.678, 7.723], [4.665, 2.709, 7.734], [4.638, 8.057, 7.741], [3.099, 10.765, 7.741], [1.547, 8.057, 7.778], [3.106, 5.383, 7.808], [0.019, 5.375, 9.546], [6.191, 0.07, 9.686], [1.627, 2.641, 9.632], [4.675, 2.732, 9.643], [4.621, 8.072, 9.656], [3.09, 10.745, 9.688], [1.529, 8.062, 9.724], [3.098, 5.371, 9.784], [4.657, 9.854, 10.147], [1.508, 4.425, 10.202], [6.144, 7.12, 10.187], [1.522, 9.872, 10.22], [3.196, 1.786, 10.274], [4.739, 4.519, 10.305], [0.01, 1.91, 10.301], [3.122, 7.187, 10.473], [6.188, 10.615, 12.188], [0.202, 3.602, 12.436], [5.366, 6.256, 12.536], [0.618, 8.29, 12.573], [1.626, 1.655, 12.624], [1.553, 5.574, 12.844], [3.896, 9.856, 12.814], [3.994, 1.61, 12.87], [2.895, 7.624, 13.035], [4.064, 4.118, 13.184], [0.118, 10.507, 14.614], [0.098, 3.173, 14.838], [5.874, 6.818, 14.882], [3.139, 4.817, 15.463], [3.144, 8.72, 15.341], [3.233, 1.426, 15.269], [1.836, 6.776, 16.124], [1.8, 10.521, 16.367], [1.812, 3.007, 16.504], [5.528, 4.935, 16.42], [5.538, 8.807, 16.273], [5.524, 1.35, 16.346], [4.206, 6.868, 17.329], [4.069, 10.414, 17.468], [4.155, 3.135, 17.492], [1.12, 5.014, 18.104], [1.028, 8.6, 18.051], [1.034, 1.353, 18.272], [2.406, 6.853, 19.049], [2.38, 10.296, 19.234], [2.403, 3.203, 19.245], [4.942, 5.044, 19.154], [4.903, 8.575, 19.169], [4.925, 1.369, 19.19], [0.08, 6.815, 20.178], [0.046, 10.319, 20.252], [0.023, 3.226, 20.17], [3.188, 5.027, 20.866], [3.18, 8.556, 20.968], [3.157, 1.385, 20.925], [1.814, 6.742, 21.918], [1.808, 10.389, 21.995], [1.795, 3.223, 21.974], [5.483, 5.008, 21.929], [5.495, 8.574, 22.079], [5.466, 1.415, 21.937], [4.195, 6.768, 23.087], [4.195, 10.386, 23.091], [4.077, 3.216, 22.948]]}, "structure_relaxed_in_r2scan": {"lattice_angstrom": [[6.212, 0.0, 0.0], [0.0, 10.759, 0.0], [-1.107, -2.198, 38.396]], "species": ["Ge", "Ge", "Ge", "Ir", "Ir", "Ir", "Ir", "Ir", "Ge", "Ge", "Ge", "Ge", "Ge", "Ge", "Ge", "N", "N", "N", "N", "N", "N", "N", "N", "Al", "Al", "Al", "Al", "Al", "Al", "Al", "Al", "N", "N", "N", "N", "N", "N", "N", "N", "Al", "Al", "Al", "Al", "Al", "Al", "Al", "Al", "N", "N", "N", "N", "N", "N", "N", "N", "Al", "Al", "Al", "Al", "Al", "Al", "Al", "Al", "N", "N", "N", "N", "N", "N", "N", "N", "Al", "Al", "Al", "Al", "Al", "Al", "Al", "Al", "N", "N", "N", "N", "N", "N", "N", "N", "Al", "Al", "Al", "Al", "Al", "Al", "Al", "Al", "N", "N", "N", "N", "N", "N", "N", "N", "Al", "Al", "Al", "Al", "Al", "Al", "Al", "Al", "N", "N", "N", "N", "N", "N", "N", "N", "Al", "Al", "Al", "Al", "Al", "Al", "Al", "Al", "N", "N", "N", "N", "N", "N", "N", "N", "Al", "Al", "Al", "Al", "Al", "Al", "Al", "Al", "N", "N", "N", "N", "N", "N", "N", "N", "Al", "Al", "Al", "Al", "Al", "Al", "Al", "Al", "Ir", "Ir", "Ir", "Ge", "Ge", "Ge", "Ge", "Ir", "Ir", "Ge", "Ge", "Ge", "Ge", "Ge", "Ge", "Ge", "Ir", "Ir", "Ir", "Ir", "Ir", "Ir", "Ge", "Ge", "Ge", "Ge", "Ge", "Ge", "Ir", "Ir", "Ir", "Ir", "Ir", "Ir", "Ge", "Ge", "Ge", "Ge", "Ge", "Ge", "Ir", "Ir", "Ir", "Ir", "Ir", "Ir", "Ge", "Ge", "Ge"], "cartesian_positions_angstrom": [[2.038, 10.741, -14.922], [2.075, 7.013, -14.745], [2.1, 3.792, -14.739], [3.144, 1.831, -13.639], [3.183, 8.928, -13.687], [6.051, 7.076, -13.66], [6.052, 3.728, -13.66], [3.11, 5.377, -12.362], [1.156, 2.167, -12.313], [1.186, 8.63, -12.329], [3.746, -0.005, -12.21], [0.678, 5.403, -12.195], [4.323, 7.527, -12.131], [4.326, 3.226, -12.131], [-0.01, 10.765, -11.955], [1.504, 2.63, -10.31], [1.507, 8.136, -10.316], [3.168, 10.753, -10.279], [0.088, 5.39, -10.284], [4.622, 2.746, -10.251], [4.615, 8.021, -10.253], [3.122, 5.38, -10.205], [0.001, 0.002, -10.014], [1.596, 4.43, -9.7], [3.081, 1.791, -9.7], [0.009, 7.181, -9.7], [3.024, 7.168, -9.686], [4.701, 4.546, -9.679], [1.596, 9.879, -9.638], [6.171, 1.824, -9.625], [4.659, 9.815, -9.613], [3.1, 1.79, -7.786], [-0.001, 7.175, -7.788], [1.565, 4.463, -7.785], [3.079, 7.174, -7.779], [4.677, 4.502, -7.778], [1.579, 9.864, -7.743], [6.193, 1.815, -7.738], [4.648, 9.837, -7.732], [0.001, 0.0, -7.188], [3.107, 5.379, -7.189], [0.021, 5.381, -7.182], [4.644, 2.708, -7.17], [1.551, 2.687, -7.164], [4.646, 8.047, -7.167], [1.545, 8.073, -7.162], [3.114, 0.004, -7.149], [0.0, 0.001, -5.28], [3.109, 0.007, -5.26], [1.554, 2.69, -5.27], [6.218, 5.38, -5.282], [4.651, 2.697, -5.274], [3.106, 5.38, -5.284], [1.549, 8.069, -5.268], [4.656, 8.06, -5.272], [4.662, 9.86, -4.681], [1.551, 9.866, -4.679], [6.208, 1.793, -4.684], [4.66, 4.488, -4.681], [3.105, 1.797, -4.671], [1.556, 4.483, -4.68], [6.211, 7.17, -4.676], [3.102, 7.17, -4.677], [4.659, 9.863, -2.781], [1.553, 9.863, -2.781], [6.212, 1.793, -2.781], [4.659, 4.483, -2.781], [3.106, 1.793, -2.781], [1.553, 4.483, -2.781], [6.212, 7.173, -2.781], [3.106, 7.173, -2.781], [0.0, 0.0, -2.193], [3.106, 0.0, -2.193], [1.553, 2.69, -2.193], [6.212, 5.38, -2.193], [4.659, 2.69, -2.193], [3.106, 5.38, -2.193], [1.553, 8.069, -2.193], [4.659, 8.069, -2.193], [0.0, 0.0, -0.294], [3.106, 0.0, -0.294], [1.553, 2.69, -0.294], [6.212, 5.38, -0.294], [4.659, 2.69, -0.294], [3.106, 5.38, -0.294], [1.553, 8.069, -0.294], [4.659, 8.069, -0.294], [4.659, 9.863, 0.294], [1.553, 9.863, 0.294], [6.212, 1.793, 0.294], [4.659, 4.483, 0.294], [3.106, 1.793, 0.294], [1.553, 4.483, 0.294], [6.212, 7.173, 0.294], [3.106, 7.173, 0.294], [4.659, 9.863, 2.193], [1.553, 9.863, 2.193], [6.212, 1.793, 2.193], [4.659, 4.483, 2.193], [3.106, 1.793, 2.193], [1.553, 4.483, 2.193], [6.212, 7.173, 2.193], [3.106, 7.173, 2.193], [0.0, 0.0, 2.781], [3.106, 0.0, 2.781], [1.553, 2.69, 2.781], [6.212, 5.38, 2.781], [4.659, 2.69, 2.781], [3.106, 5.38, 2.781], [1.553, 8.069, 2.781], [4.659, 8.069, 2.781], [0.009, -0.001, 4.685], [3.112, -0.005, 4.678], [1.57, 2.691, 4.673], [6.224, 5.382, 4.686], [4.67, 2.694, 4.673], [3.115, 5.386, 4.668], [1.562, 8.073, 4.679], [4.66, 8.071, 4.684], [4.664, 9.863, 5.279], [1.564, 9.859, 5.284], [6.226, 1.801, 5.262], [4.659, 4.489, 5.271], [3.123, 1.788, 5.266], [1.577, 4.483, 5.273], [6.221, 7.182, 5.272], [3.108, 7.166, 5.287], [0.029, 1.811, 7.151], [4.66, 4.493, 7.163], [6.223, 7.191, 7.164], [3.144, 1.776, 7.154], [1.597, 4.476, 7.169], [4.67, 9.868, 7.187], [1.566, 9.861, 7.197], [3.103, 7.159, 7.19], [0.026, 5.378, 7.693], [6.226, 0.031, 7.738], [1.603, 2.676, 7.752], [4.683, 2.702, 7.752], [4.653, 8.062, 7.76], [3.118, 10.764, 7.786], [1.566, 8.062, 7.808], [3.126, 5.38, 7.846], [0.059, 5.383, 9.542], [6.211, 0.083, 9.646], [1.66, 2.636, 9.632], [4.695, 2.721, 9.634], [4.636, 8.072, 9.647], [3.114, 10.742, 9.718], [1.548, 8.068, 9.73], [3.129, 5.366, 9.806], [4.7, 9.851, 10.188], [1.521, 4.416, 10.265], [6.161, 7.125, 10.202], [1.52, 9.884, 10.267], [3.224, 1.786, 10.328], [4.79, 4.503, 10.32], [0.039, 1.912, 10.325], [3.139, 7.189, 10.491], [6.188, 10.598, 12.263], [0.201, 3.617, 12.42], [5.312, 6.275, 12.515], [0.576, 8.288, 12.585], [1.612, 1.668, 12.744], [1.544, 5.568, 12.987], [3.88, 9.872, 12.81], [4.026, 1.636, 12.934], [2.83, 7.66, 13.111], [4.102, 4.155, 13.24], [0.084, 10.496, 14.685], [0.02, 3.095, 14.811], [5.78, 6.817, 14.875], [3.033, 4.781, 15.48], [3.078, 8.739, 15.383], [3.149, 1.405, 15.285], [1.774, 6.774, 16.046], [1.747, 10.499, 16.42], [1.72, 3.007, 16.501], [5.403, 4.895, 16.37], [5.43, 8.773, 16.283], [5.415, 1.348, 16.355], [4.121, 6.827, 17.378], [4.004, 10.415, 17.535], [4.06, 3.116, 17.51], [0.987, 4.98, 18.091], [0.907, 8.596, 18.083], [0.92, 1.357, 18.268], [2.279, 6.822, 19.02], [2.272, 10.296, 19.267], [2.313, 3.187, 19.241], [4.824, 5.011, 19.143], [4.775, 8.555, 19.185], [4.811, 1.387, 19.226], [-0.036, 6.788, 20.147], [-0.073, 10.322, 20.235], [-0.04, 3.221, 20.173], [3.09, 5.01, 20.835], [2.968, 8.538, 20.932], [3.052, 1.394, 20.913], [1.662, 6.668, 21.934], [1.656, 10.45, 22.042], [1.724, 3.218, 22.016], [5.402, 4.958, 21.952], [5.273, 8.557, 22.029], [5.401, 1.455, 21.987], [4.035, 6.734, 23.0], [4.053, 10.401, 23.012], [4.004, 3.214, 22.974]]}}], "notes_on_the_results": {"notes": ["the search could add or remove atoms at the chemical potentials given, as if from a reservoir, and the interface energy includes what that gained; had the two crystals been their only source, with pure elements left over, the same cells would give 2.38 J/m², or less if those elements reacted in turn"]}, "run_times": ["structure search with the learned potential PET-MAD, 2 runs (104 to 208 atoms): 771 to 1,168 s each on 16 vCPUs (AMD EPYC).", "r²SCAN relaxation in our DFT code, 2 runs (104 to 208 atoms): 172 to 344 s each on 16 vCPUs (AMD EPYC).", "r²SCAN single point in our DFT code (104 atoms): 213 s on 16 vCPUs (AMD EPYC).", "r²SCAN single point in our DFT code (208 atoms): 225 s on 16 vCPUs (AMD EPYC)."]}